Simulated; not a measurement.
{"formula": "TiCr2B2", "space_group": "I4/mmm", "property": "relaxed structure and formation energy", "method": {"name": "r²SCAN", "program": "dft", "known_error": "On alloys and other crystals with few anions or none in our tests, it missed measured formation enthalpies by 0.05 eV per atom and volumes by 1.5% on average. Its competing phases and elements may have used any of our builds. Put on one zero, their energies agreed within 0.13 meV per atom in nine of ten, but about one magnetic run in fifty ended in another state."}, "notes": ["A learned potential took the relaxation's first steps, and DFT finished it. No distortion of lower symmetry was looked for, except any that an order of spins or orbitals brings, so the crystal may be unstable against one.", "The hull is built from a list of measured and predicted phases of these elements, in the same method. Most of those were relaxed by a learned potential and then loosely by DFT, which in a few left the potential's cell as it was.", "In our tests the cohesive energies of 22 transition metals missed by 0.4 eV per atom on average, and a compound carries its elements' errors in proportion.", "The states at the Fermi level are averaged over about 0.1 eV.", "Our list of phases has no other structure of this formula, so none was compared.", "r²SCAN puts the magnetic metals Cr, Fe and Co too low in energy beside many of their compounds, so one that has been made can seem unstable, most of all where that element is among its competing phases. In our tests, the formation energies of CoSb, Co₂P, Zr₂Co, HfCo₂, FeGe, FeSi and Cr₃Si lay about 0.1 to 0.2 eV per atom above measured ones, but those of Pt's alloys with Cr or Fe (CrPt₃, FePt, FePt₃ and Fe₃Pt) lay about as far below."], "caution": "Some of these results are doubtful; see the notes after them.", "values": {"formation_energy_eV_per_atom": -0.458, "energy_above_hull_meV_per_atom": 211, "cohesive_energy_eV_per_atom": 5.27, "band_gap_eV": 0.0, "states_at_fermi_level_per_eV_per_atom": 0.36, "unenhanced_sommerfeld_coefficient_mJ_per_K2_per_mol_of_atoms": 0.85, "density_g_per_cm3": 5.81, "volume_Å3_per_atom": 9.92, "magnetic_order": "none", "dimensions_of_bonding": 3, "is_polar": false, "nearest_neighbours_Å": {"B–B": 1.71, "Cr–B": 2.21, "Ti–B": 2.45}, "neighbours": {"Ti": "8 B at 2.45 Å, 8 Cr at 2.85 Å and 4 Ti at 3.25 Å", "Cr": "4 B at 2.21 Å, 4 Cr at 2.30 Å and 4 Ti at 2.85 Å [CrB₄ tetrahedron, angles 95 to 117°]", "B": "1 B at 1.71 Å, 4 Cr at 2.21 Å and 4 Ti at 2.45 Å"}, "lowest_mixture_of_other_formulas": [{"formula": "TiB2", "space_group": "P6/mmm", "share_of_atoms": 0.6, "formation_energy_eV_per_atom": -1.115, "structure_is_from": "the Materials Project"}, {"formula": "Cr", "share_of_atoms": 0.4}], "energy_above_that_mixture_meV_per_atom": 211}, "structure": {"cell": {"a": 3.251, "c": 9.387}, "sites": [["Ti", "2a", 0, 0, 0], ["Cr", "4d", 0, 0.5, 0.25], ["B", "4e", 0, 0, 0.409]], "relaxed_in": "r²SCAN", "before_relaxation": {"source": "a guess, made by putting other elements into a structure that a learned potential had relaxed, and scaling its cell", "space_group": "I4/mmm", "cell": {"a": 3.271, "c": 9.392}, "sites": [["Ti", "2a", 0, 0, 0], ["Cr", "4d", 0, 0.5, 0.25], ["B", "4e", 0, 0, 0.4062]]}}, "notes_on_the_results": {"notes": ["In a separate calculation of its elastic constants at 0 K, a strain lowered the structure's energy, so it came out mechanically unstable. These values are for it undistorted.", "The formation energy is relative to ω-Ti (lower in r²SCAN than its usual form), antiferromagnetic bcc Cr and α-rhombohedral B.", "No lower state came from starting with parallel or opposed spins."]}, "run_times": {"relaxation_and_ground_state": ["The learned potential PET-OMat, first guess at the structure, which DFT may not use (5 atoms): 9 s on 4 vCPUs (Intel Xeon).", "r²SCAN single point, 17 runs: from 5 s (5 atoms, 200 k-points, spin-polarised) to 22 s (10 atoms, 400 k-points, spin-polarised, light settings) on 4 vCPUs (AMD EPYC), summing to 3.5 min.", "r²SCAN single point, 3 runs (spin-polarised, light settings): from 11 s (10 atoms, 576 k-points) to 15 s (20 atoms, 288 k-points) on 16 vCPUs (AMD EPYC), summing to 38 s.", "r²SCAN relaxation, 4 runs (5 atoms): from 11 s (800 k-points, 8 steps) to 41 s (800 k-points, spin-polarised, 8 steps) on 4 vCPUs (AMD EPYC), summing to 1.7 min.", "r²SCAN single point with band energies (5 atoms, 864 k-points, bands at 348 k-points): 10 s on 4 vCPUs (AMD EPYC).", "Together these used 32 vCPU-minutes."]}}